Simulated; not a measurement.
{"step": "IrCp(CO)2* → Ir(CO)2* + (Cp)*", "covered_by": "NH*, 9 in the cell, or 5.6 a nm²", "abbreviations": {"Cp": "cyclopentadienyl, C5H5"}, "face": "Ir(111)", "about": "Part of a network of reactions for the thermal atomic layer deposition of Ir on itself. The slab was cut from the crystal at rev-vdW-DF2's lattice (a = 3.859 Å), and is 11.1 Å thick, with its lowest 67% of atoms held. In rev-vdW-DF2's tests of this slab with Cl, CO and an adatom, a finer k-mesh than the energies' moved an energy of adsorption by up to 0.02 eV (1.0%), a wider cell (where the site was the same) by 0.05 eV (2.3%), and more held layers by 0.06 eV (2.9%), where the percentages are of those energies' mean size.", "method": "Plane-wave PAW DFT in our DFT code. rev-vdW-DF2 made the structures and vibrations, from starts that learned potentials proposed, and r²SCAN+rVV10, optB88-vdW and RPBE are single points on those structures. optB88-vdW is close kin to rev-vdW-DF2, so their agreement shows little. RPBE has no dispersion, so it binds large fragments too weakly, to the slab and to each other. A star marks what is adsorbed. Energies are electronic, with no zero-point energy unless they say so. PET-MAD ran with D3 dispersion. The slab is Ir150, with its lowest 100 atoms held, in a cell of 1.61 nm² by 30 Å, with a dipole correction. Its k-mesh is 2×2 shifted for structures and 3×3 shifted for energies, which are extrapolated from a Gaussian smearing of 0.2 eV. Each energy had a search for lower electronic states. rev-vdW-DF2's also tested for a magnet, and the other methods have spin only where it found one. In a bond or a structure the slab's atoms are marked (s) and the layer's (l), and z is from the slab's highest atom under the layer alone. Atoms count as bonded within 1.22 times the sum of their covalent radii plus 0.1 Å, and hollows of different stacking aren't told apart. Wavenumbers are with the slab held still, so by the reduced mass the stretch of a bond to one of its atoms is too low, by up to about half where that atom is much the lighter. The layer is held still too, so the stretch of a heavy atom's bond to one of its light atoms can be several times too low. The layer's copies are spectators, and whatever the equation names is added to them. Every structure has that same count, which stay whole on the slab but are arranged anew, and its energy is taken against the layer alone, as its own search arranged it, which needn't be the lowest way. What is added can squeeze the spectators into the rest of a small cell, which can cost more than on a wide face at this coverage. Only a metal atom that is added, bare or in a complex, may bond to spectators, and not if one of its ligands is their like. Any other bond to one counts as another species, and so as another step. Whether such a layer would form, or last at a process's temperature, isn't tested here. Each reactant and product is at its lowest found, in a cell of its own with the whole layer. But IrCp(CO)2* was sought by landing the free molecule, so a lower form may lie behind a barrier. A path may pass through such a form, and the values still count from the given one.", "the_layer_alone_in_rev-vdW-DF2": {"copies_by_their_bonds": {"N to 3 Ir": 9}}, "search": "The learned potential PET-MAD began 32 scans, tried tops in 96 further arrangements of the spectators, and refined the lowest. DFT tried 2 of its lowest paths, and a lower one may exist. Moves between sites, of the spectators too, are taken to be faster than the step.", "known_errors": ["Against 15 barriers of small molecules on Ru, Rh, Ir and NiAl, derived from measurements (three are those of functionals that match molecular beams, one of them RPBE), the mean absolute error was 0.41 eV (46% of the mean size) in rev-vdW-DF2, 0.50 (55%) in r²SCAN+rVV10, 0.35 (39%) in optB88-vdW and 0.16 (18%) in RPBE. On average rev-vdW-DF2 put the 7 from the gas 0.56 eV (77%) too low, the 5 splittings on the surface 0.29 eV (31%) too low and the 3 recombinations 0.28 eV (22%) too high. In rev-vdW-DF2, 29 differences between them of over 0.2 eV (0.87 on average) were 58% off, and 86% had the right sign. So rev-vdW-DF2 missed our pass mark (0.2 eV and 25%, with differences under 50% off and 85% right in sign). RPBE met it. Trends between faces are barely tested. No measured case had a halogen, a precursor or a large ligand, or was on Mo or a silicide.", "In all 26 whole reactions that were checked against tabulated enthalpies (of metal halides, carbonyls and RuO₄), all four methods put the way from the gaseous precursor to the film too far uphill, by a mean 1.6 to 1.9 eV a molecule (47% to 57% of the mean size). Their spread doesn't show this error, and how it's shared among the steps is unknown.", "That check is of clean faces. Among spectators only two values were checked, water's binding among O on Ru and CO's barrier to burning among O on Rh (with 0.44 of a layer, against the measured 0.5), and the mean absolute error was 0.18 eV (20% of the mean size) in rev-vdW-DF2, 0.33 (37%) in r²SCAN+rVV10, 0.18 (21%) in optB88-vdW and 0.27 (30%) in RPBE. These are too few for a pass.", "A lower arrangement may exist. A fragment that is no step's reactant has seldom had such a start.", "Of 161 random states and tops on covered faces, a search twice as long from another seed found one lower by over 0.1 eV for 29 (18%), by 1.12 eV at most, and only a higher one for 25. It found one for 1 of the 2 that had none.", "In 14 random cases with no spin in the narrower cells, VASP's r²SCAN+rVV10 gave the saddles' heights over their two ends within 0.008 eV of this program's on average (1.0% of their mean size), and 0.04 eV at worst."], "outcome": "In DFT a rough band between a minimum of the reactants and one of the products showed no saddle above both, so the top is the highest minimum on it.", "top_above_the_reactants_eV": {"covered": {"r²SCAN+rVV10": 2.94, "optB88-vdW": 2.53, "RPBE": 2.36}, "clean": {"rev-vdW-DF2": 0.41, "r²SCAN+rVV10": 0.41, "optB88-vdW": 0.43, "RPBE": 0.43}}, "top_above_the_free_molecule_eV": {"covered": {"r²SCAN+rVV10": 0.0, "optB88-vdW": 0.11, "RPBE": 2.02, "signs": "too near zero to tell"}, "clean": {"rev-vdW-DF2": -3.15, "r²SCAN+rVV10": -3.68, "optB88-vdW": -3.02, "RPBE": -0.93}}, "rise_of_the_top_from_the_clean_face_eV": {"r²SCAN+rVV10": 3.68, "optB88-vdW": 3.13, "RPBE": 2.95, "signs": "agree"}, "entrance": "PET-MAD pressed the molecule through the layer onto the slab and lifted it off in several ways, and DFT relaxed only the highest point of the lowest one or two, with the height of its centre held and springs that keep its bonds from stretching far, which can raise it. A point whose layer then moved by over 0.8 Å is passed over, so the easiest way in may be lower. It lay 3.1 Å from the slab, and at -0.49 eV against the free molecule in rev-vdW-DF2. So no clear barrier over the gas was seen, but the potential may hide one further in.", "rates": {"about": "By transition-state theory, at kT/h over the highest in free energy of the top and the two sides, with no tunnelling, diffusion or count of equivalent paths. Where two fragments meet, a constant is per site, and is to be multiplied by both coverages. The adsorbate's atoms vibrate harmonically on a rigid slab, with imaginary modes and those under 50 cm⁻¹ raised to that, which understates the entropy of what is loosely bound. They leave out the layer's own vibrations and the entropy of its arrangements. The products apart have no energy here, so no rise to them is counted.", "°C": [200, 300, 400], "forward": {"rev-vdW-DF2_zero_point_change_to_the_top_eV": -0.09, "rev-vdW-DF2_prefactor_over_the_top_at_300_°C_per_s": "3.5e+14", "log10_rate_constant_per_s": {"rev-vdW-DF2": [-12.6, -7.7, -4.3], "r²SCAN+rVV10": [-16.0, -10.5, -6.7], "optB88-vdW": [-11.7, -7.0, -3.6], "RPBE": [-9.8, -5.5, -2.4], "range": [6.2, 5.0, 4.3], "range_without_RPBE": [4.3, 3.5, 3.1]}}, "from_the_gas": {"about": "Of an ideal gas that is trapped at every collision, and then either leaves or takes this step, on 15 sites a nm². It assumes a free way to where the path begins, which may be a ready hole in the layer, so the real chance may be orders of magnitude lower.", "collisions_per_site_and_s_at_10_Pa": [4600.0, 4100.0, 3800.0], "log10_chance_per_collision_if_the_way_in_is_free": {"rev-vdW-DF2": [-5.8, -5.4, -5.0], "r²SCAN+rVV10": [-4.0, -3.9, -3.8], "optB88-vdW": [-5.2, -4.8, -4.5], "RPBE": [-25.5, -21.6, -18.8], "range": [21.5, 17.7, 15.0], "range_without_RPBE": [1.8, 1.5, 1.2]}}}, "in_rev-vdW-DF2": {"apart": {"IrCp(CO)2*": "Ir to 3 Ir; C to 1 Ir (×2)"}, "along_the_path": {"before": {"eV_against_the_top_on_the_structures_mesh": -2.26, "parting_Ir1–C8_Å": 2.38, "bonded": "Ir to 3 Ir; C to 1 Ir (×2)"}, "top": {"eV_against_the_top_on_the_structures_mesh": 0.0, "parting_Ir1–C8_Å": 3.99, "bonded": "Ir to 3 Ir; C to 1 Ir (×2)"}, "after": {"eV_against_the_top_on_the_structures_mesh": 0.0, "parting_Ir1–C8_Å": 3.99, "bonded": "Ir to 3 Ir; C to 1 Ir (×2)"}}, "at_the_top": {"bonds_to_the_slab_Å": {"Ir1–Ir(s)": [2.54, 2.69, 2.72], "C12–Ir(s)": [2.01], "C14–Ir(s)": [2.03]}, "own_bonds_Å": {"C2–C4": 1.43, "C4–C6": 1.41, "C6–C8": 1.42, "C2–C10": 1.41, "C8–C10": 1.42, "Ir1–C12": 1.98, "C12–O13": 1.19, "Ir1–C14": 1.96, "C14–O15": 1.2}, "bader_charge_e": -0.82, "bader_charges_e": {"Ir1": 0.21, "C2": -0.07, "C4": -0.12, "C6": -0.07, "C8": -0.07, "C10": -0.11, "C12": 0.79, "O13": -1.1, "C14": 0.78, "O15": -1.11}, "work_function_eV": {"the_layer_alone": 3.59, "with_it": 4.7}, "wavenumbers_cm-1": "36 43 55 61 76 81 94 106 132 138 162 221 245 382 400 426 450 503 571 575 579 681 705 715 769 790 818 831 981 996 1009 1018 1117 1248 1252 1276 1407 1428 1711 1739 3090 3096 3111 3114 3126", "to_the_nearest_spectators_Å": ["C4–H(l) 1.86", "C10–H(l) 2.03", "O15–H(l) 2.32"], "structure_Å": "Ir1 0.00 0.00 1.92; C2 -4.60 -1.72 4.19; H3 -5.34 -1.04 4.60; C4 -4.81 -3.12 3.93; H5 -5.71 -3.68 4.18; C6 -3.59 -3.65 3.46; H7 -3.42 -4.70 3.19; C8 -2.64 -2.60 3.40; H9 -1.60 -2.69 3.08; C10 -3.27 -1.41 3.86; H11 -2.78 -0.45 4.02; C12 -1.44 1.35 1.92; O13 -1.96 1.93 2.83; C14 1.52 1.24 1.96; O15 2.08 1.75 2.88; Ir(s) 0.07 -1.34 -0.24; Ir(s) -1.37 1.19 -0.08; Ir(s) 1.47 1.14 -0.07; H(l) -5.30 -2.93 2.14; H(l) -3.92 -0.57 2.13; H(l) 4.03 2.78 2.14"}}, "notes": ["IrCp(CO)2* is bound differently on the clean face (Ir to 3 Ir; C to 1 Ir (×5)), so the two faces' values are of unlike states."], "doubts": ["Some of these results are doubtful; see the notes after them."], "notes_on_the_results": {"doubts": ["IrCp(CO)2* on the clean face has a ring that lies on the slab, and holds its Ir by only one carbon, so it's well on the way to splitting.", "Another path has a saddle in rev-vdW-DF2, at +0.00 eV from this top."]}, "run_times": ["a search for a fragment's layers with the learned potential PET-MAD (200 atoms): 5,851 s on 16 vCPUs (AMD EPYC).", "anneals by molecular dynamics, and relaxations with a learned potential, and not DFT (168 atoms): 184 s on one shared H100.", "relaxations with a learned potential, and not DFT (168 atoms): 2 s on one shared H100.", "rev-vdW-DF2 relaxation of a slab in our DFT code, 5 runs (168 atoms): 226 to 300 s each on 16 vCPUs (AMD EPYC, Intel Xeon).", "a run of our DFT code that needed more memory, 3 runs (168 to 183 atoms): 270 to 1,013 s each on 16 vCPUs (AMD EPYC, Intel Xeon).", "rev-vdW-DF2 single point on a slab in our DFT code, with a search for lower electronic states, 3 runs (168 to 183 atoms): 918 to 1,170 s each on 32 vCPUs (AMD EPYC).", "a search for a fragment's poses with the learned potential PET-MAD (165 atoms): 2,507 s on 16 vCPUs (AMD EPYC).", "a search for a step's saddles with the learned potential PET-MAD, 2 runs (165 to 183 atoms): 1,929 to 7,899 s each on 16 vCPUs (AMD EPYC, Intel Xeon).", "a search for a fragment's poses among spectators with the learned potential PET-MAD (183 atoms): 1,821 s on 16 vCPUs (AMD EPYC).", "rev-vdW-DF2 search for a saddle and its ends in our DFT code, with the learned potential PET-MAD choosing the steps (183 atoms): 10,292 s on 16 vCPUs (AMD EPYC).", "r²SCAN+rVV10 single point on a slab in our DFT code, with a search for lower electronic states, 2 runs (168 to 183 atoms): 773 to 834 s each on 16 vCPUs (AMD EPYC).", "optB88-vdW single point on a slab in our DFT code, with a search for lower electronic states, 2 runs (168 to 183 atoms): 304 to 362 s each on 16 vCPUs (AMD EPYC).", "RPBE single point on a slab in our DFT code, with a search for lower electronic states, 2 runs (168 to 183 atoms): 168 to 216 s each on 16 vCPUs (AMD EPYC).", "rev-vdW-DF2 single point on a slab in our DFT code, with a search for lower electronic states (168 atoms): 190 s on 16 vCPUs (Intel Xeon).", "rev-vdW-DF2 force constants of an adsorbate by finite differences in our DFT code, 3 runs (183 atoms): 2,113 to 4,347 s each on 16 vCPUs (Intel Xeon)."]}